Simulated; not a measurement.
{"formula": "Cs6OBr4", "space_group": "R-3c", "property": "spin–orbit splittings at the band edges", "method": {"name": "r²SCAN with spin–orbit coupling", "program": "dft", "known_error": "In our tests on 11 semiconductors with no atom heavier than tellurium, r²SCAN's split-off energies were typically 5% under the measured ones (in Carrier and Wei, arXiv:cond-mat/0403409), while its gaps are usually too narrow, and its spin splittings have had only one test against measurement (Sakano et al., arXiv:1205.3005)."}, "notes": ["The bands, and so the gap, were made self-consistent with spin–orbit coupling, with no atom moved.", "The crystal has an inversion, which with time reversal keeps every level twofold, so no band's spins are split.", "The remaining notes are on the crystal's structure and ground state.", "The gap in r²SCAN+rVV10 is typically 20 to 30% too narrow, by our tests."], "values": {"r²SCAN_gap_without_the_coupling_eV": 2.43, "r²SCAN_gap_with_the_coupling_eV": 2.43, "valence_top_at": "Γ", "conduction_bottom_at": "Γ", "valence_spin_splitting_meV": 0, "valence_spin_splitting_coefficient_α_eV_Å": 0, "conduction_spin_splitting_meV": 0, "conduction_spin_splitting_coefficient_α_eV_Å": 0}, "structure": {"cell": {"a": 13.503, "c": 17.345}, "sites": [["Cs", "36f", 0.0284, 0.1851, 0.4041], ["O", "6b", 0, 0, 0], ["Br", "6a", 0, 0, 0.25], ["Br", "18e", 0.3761, 0, 0.25]], "relaxed_in": "r²SCAN+rVV10", "starting_structure": "a calculated one from the Materials Project"}, "ground_state": {"method": "r²SCAN+rVV10", "program": "dft", "energy_above_hull_meV_per_atom": 12, "magnetic_order": "none"}, "notes_on_the_results": {"notes": ["Without the coupling, neither edge is a threefold level that lies clear of the other bands, so no split-off energy is given."]}, "run_times": {"this_property": ["r²SCAN single point, 2 runs (22 atoms): 38 s (54 k-points) and 39 s (3×3×3 k-mesh) on 4 vCPUs (Intel Xeon).", "r²SCAN single point with band energies, 2 runs (22 atoms, 3×3×3 k-mesh): 13 s (bands at 24 k-points) and 13 s (bands at 9 k-points) on 16 vCPUs (Intel Xeon).", "r²SCAN+SOC single point with band energies (22 atoms, 3×3×3 k-mesh, with a search for the band edges over many further k-points): 48 s on 16 vCPUs (Intel Xeon).", "Together these used 25 vCPU-minutes."]}}